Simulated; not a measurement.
{"formula": "La2Rh9B6", "space_group": "P6/mmm", "property": "optical response and colour of a metal", "method": {"name": "r²SCAN", "program": "dft", "known_error": "In our tests on 21 metals, its reflectance near 633 nm missed the measured one by 4 percentage points in the median, but by 19 to 28 in copper, TiN and AuAl₂, and in an earlier test by 38 in VN."}, "notes": ["The spectrum is that of independent particles, without local fields or spin–orbit coupling. The free electrons' damping isn't calculated, but taken as 0.1 eV. The transitions between bands are smeared by 0.1 eV, and their lifetimes, which would smooth peaks and dips, are left out.", "A reflectance is a flat surface's at normal incidence, and the colour is that of its mirror reflection in daylight. They and ε are means over polarisations. The film is free-standing and has that mean ε, and the sunlight is AM1.5G. The sphere is far smaller than the wavelength, and a value for a range is a mean over photon energy.", "r²SCAN misplaces the f levels of La, so the transitions from or to them are unreliable.", "The lowest plasmon is taken as the first energy at which ε₁ rises through zero with an ε₂ under 2, or under 5 if that zero is sharp. The strongest peak of energy loss can lie far higher. Over 8 eV ε₁ often grazes zero, so the plasmon can be many eV wide, and another zero could have counted. Its energy hasn't been tested against measurement."], "structure": {"cell": {"a": 5.655, "c": 8.514}, "sites": [["La", "2e", 0, 0, 0.2141], ["Rh", "3f", 0.5, 0, 0], ["Rh", "6i", 0.5, 0, 0.3369], ["B", "2d", "1/3", "2/3", 0.5], ["B", "4h", "1/3", "2/3", 0.1662]], "relaxed_in": "r²SCAN", "starting_structure": "a calculated one from the Materials Project"}, "values": {"unscreened_plasma_energy_of_free_electrons_eV": 3.2, "least_unscreened_plasma_energy_over_polarisations_eV": 3.06, "polarisation_of_plasmon_and_onset": "along c", "lowest_plasmon_eV": 15.33, "interband_onset_eV": null, "reflectance_percent": {"450 nm": 39, "550 nm": 45, "633 nm": 50, "650 nm": 51}, "permittivity_at_633_nm": {"ε1": 2.5, "ε2": 18}, "interband_ε2": {"0.5 eV": 44, "0.75 eV": 26, "1 eV": 20, "1.25 eV": 18, "1.5 eV": 19, "2 eV": 17, "3 eV": 10, "5 eV": 9.6}, "colour_CIELAB": {"L*": 73, "a*": 1, "b*": 7, "C*": 7}, "sunlight_absorbed_by_an_opaque_piece_percent": 51, "daylight_through_a_10_nm_film_percent": 31, "width_of_hyperbolic_range_eV": 0.0, "absorption_of_a_small_sphere_in_water_um2_per_um3": {"400 to 700 nm": 16, "700 to 1350 nm": 5.9}, "mean_interband_ε2_from_800_to_2500_nm": 23}, "ground_state": {"method": "r²SCAN", "program": "dft", "energy_above_hull_meV_per_atom": 0, "magnetic_order": "none"}, "notes_on_the_results": {"notes": ["The free electrons' plasma energy is 3.20 eV (3.1 across c and 3.5 along c). The plasmon is given for light polarised along c, where the crystal conducts best. That polarisation's ε₁ first rises through zero at 1.22 eV, but with an ε₂ of 11 that is too damped to count as a plasmon. The lowest zero that is sharp, or has little loss, is the plasmon at 15.33 eV.", "For light polarised along c, the ε₂ of the transitions between bands is already over 1 at 0.3 eV, the lowest energy that is looked at, so no onset is given. A clear window, in which it stays under 1 just above the plasmon, is looked for only where the plasmon lies under 5 eV.", "At 633 nm, depending on the polarisation, it reflects 49% across c and 52% along c, a contrast of 3 points.", "The absorption of a small sphere of it in water has no strong, clear peak between 0.5 and 5 eV, but rises to 46 μm² per μm³ by 5 eV. The sphere's plasmon needs ε₁ near −3.5 and a small ε₂.", "From 0.73 eV to 1.21 eV, ε₁ is negative for one polarisation and positive for another, and that is the widest of several such stretches. But to count as hyperbolic it has to be larger in size than ε₂ in both, and no such range is 0.05 eV wide. Within that stretch it comes nearest at 1.11 eV, where ε is 7.8 + 23i across c and −4.5 + 13i along c."]}, "run_times": {"this_property": ["r²SCAN single point with independent-particle optics (17 atoms, 320 k-points, 240 bands, k·p interpolation between the k-points): 7.4 min on 4 vCPUs (Intel Xeon)."]}}